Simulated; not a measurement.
{"material": "amorphous TiZrO₄ on Ge", "family": "amorphous insulators on silicon, germanium and other cubic channels", "design": {"channel": "Ge", "host": "Ti", "guest": "Zr", "share": 0.5, "nitrogen": 0}, "what": "one periodic stack of amorphous TiZrO₄ and Ge(001), with two interfaces", "formula": "Ti21Zr21Ge88O100", "method": "A stack is periodic, with two abrupt interfaces on Ge(001), and has no native oxide, interlayer, hydrogen or fixed charge. The insulator has just enough extra anions to take the electrons of the faces' cut bonds. The insulator was melted and quenched between the faces by the learned potential PET-MAD, with every mass set to 25 u, under restraints that keep the channel whole, its back bonds free of anions, the anions apart and the film unpolarised. Then r²SCAN relaxed it for up to about eight steps at one k-point, with the channel's inner planes held, and lined up the two sides by the potentials at their atoms. The insulator's edges are medians over 6 cells of the glass alone, which PET-MAD quenched and r²SCAN relaxed. They are from PBE0 with 1/ε∞ of exact exchange, in one snapshot of PET-MAD's zero-point and 300 K vibrations. The channel's edges are HSE06's at r²SCAN's lattice, with the valence edge raised as spin–orbit coupling raises r²SCAN's. The code is our DFT code, but for the channel's lattice and spin–orbit shift and the glass's ε∞, which are VASP's.", "check_against_measurements": {"summary": "This method failed its check, against internal photoemission from one group on 12 channels and photoemission from seven groups on silicon. Between channels, a change in the insulator's conduction edge over the channel's valence edge was 0.68 eV off (root mean square), where 0.5 was allowed and predicting no change gives 0.70. A change of insulator was 0.69 eV off for electrons, against 0.64, and 0.87 for holes, against 0.92. Without silica, both were about twice as far off as predicting no change. Against internal photoemission, the conduction edges of insulators other than silica lay 0.5 eV too low on silicon, on average, and 0.5 eV too high on germanium. Barriers for holes were 0.7 eV too high on average, and Al₂O₃'s and HfO₂'s on silicon 0.9 to 2.3 eV too high. Nine of the alloy channels weren't compared, SiGe among them. The channel's gap, which the barrier for electrons subtracts, is unchecked, as are the density, the permittivity and the bonds.", "properties": {}}, "caveats": ["The potential feels no long-range field, and it sets where the ions near the interface end up, and so the interface's dipole. Melting eight pairs again in r²SCAN moved their mean barriers by up to 0.7 eV, and the standard errors leave that out.", "A stack has a gap if r²SCAN gives it over 0.3 eV at its one k-point. The others are averaged in, and the mean is unsound if they are the majority.", "By our own rule, a cell is partly crystallised if its cations' strongest Bragg peak is over half a perfect crystal's. Glassy ones have 0.15 to 0.4 of it, and some lie between.", "The hybrid's gaps of these glasses can miss those of real films by about 2 eV either way. Silica's is 9.9 eV against a measured 8.9 (Afanas'ev and Stesmans, 2000)."], "this_stack": {"electron_barrier_ev": 1.498, "hole_barrier_ev": 2.92, "r2scan_gap_at_one_k_point_ev": 0.684}, "mean_of_all_stacks": {"electron_barrier_ev": 1.572, "hole_barrier_ev": 2.846, "percent_with_a_gap": 100.0}, "partly_crystallised": false, "strongest_bragg_peak_of_the_cations": 0.249, "mean_atom_of_the_channel_faces": {"bonds_to_insulator_anions": 2.0, "bonds_to_insulator_cations": 0.0, "bonds_along_the_face": 0.0, "share_with_under_four_bonds": 0.062}, "largest_force_left_ev_angstrom": 0.684, "quench_ps": 13.8, "structure_from_learned_potential": {"lattice_angstrom": [[11.361, 0.0, 0.0], [0.0, 11.361, 0.0], [0.0, 0.0, 32.202]], "sites_fractional": [["Ge", 0.9611, 0.0114, 0.4549], ["Ge", 0.3171, 0.2821, 0.4425], ["Ge", 0.9793, 0.4862, 0.4406], ["Ge", 0.2771, 0.7742, 0.4406], ["Ge", 0.4975, 0.9717, 0.4385], ["Ge", 0.7732, 0.2742, 0.4396], ["Ge", 0.5078, 0.5079, 0.4268], ["Ge", 0.7126, 0.7102, 0.4587], ["Ge", 0.1385, 0.3739, 0.4032], ["Ge", 0.3874, 0.1224, 0.3969], ["Ge", 0.1102, 0.8823, 0.406], ["Ge", 0.373, 0.6371, 0.3912], ["Ge", 0.6372, 0.3755, 0.3914], ["Ge", 0.8788, 0.1287, 0.397], ["Ge", 0.6401, 0.8555, 0.3985], ["Ge", 0.8635, 0.6327, 0.4005], ["Ge", 0.0101, 0.2534, 0.3552], ["Ge", 0.2443, 0.0007, 0.3568], ["Ge", 0.9995, 0.7515, 0.3567], ["Ge", 0.2475, 0.5, 0.3535], ["Ge", 0.5045, 0.2487, 0.3519], ["Ge", 0.7503, 0.9988, 0.355], ["Ge", 0.506, 0.7558, 0.3509], ["Ge", 0.7585, 0.5063, 0.3513], ["Ge", 0.125, 0.125, 0.3087], ["Ge", 0.375, 0.375, 0.3087], ["Ge", 0.125, 0.625, 0.3087], ["Ge", 0.375, 0.875, 0.3087], ["Ge", 0.625, 0.125, 0.3087], ["Ge", 0.875, 0.375, 0.3087], ["Ge", 0.625, 0.625, 0.3087], ["Ge", 0.875, 0.875, 0.3087], ["Ge", 0.0, 0.0, 0.2646], ["Ge", 0.25, 0.25, 0.2646], ["Ge", 0.0, 0.5, 0.2646], ["Ge", 0.25, 0.75, 0.2646], ["Ge", 0.5, 0.0, 0.2646], ["Ge", 0.75, 0.25, 0.2646], ["Ge", 0.5, 0.5, 0.2646], ["Ge", 0.75, 0.75, 0.2646], ["Ge", 0.125, 0.375, 0.2205], ["Ge", 0.375, 0.125, 0.2205], ["Ge", 0.125, 0.875, 0.2205], ["Ge", 0.375, 0.625, 0.2205], ["Ge", 0.625, 0.375, 0.2205], ["Ge", 0.875, 0.125, 0.2205], ["Ge", 0.625, 0.875, 0.2205], ["Ge", 0.875, 0.625, 0.2205], ["Ge", 0.0, 0.25, 0.1764], ["Ge", 0.25, 0.0, 0.1764], ["Ge", 0.0, 0.75, 0.1764], ["Ge", 0.25, 0.5, 0.1764], ["Ge", 0.5, 0.25, 0.1764], ["Ge", 0.75, 0.0, 0.1764], ["Ge", 0.5, 0.75, 0.1764], ["Ge", 0.75, 0.5, 0.1764], ["Ge", 0.125, 0.125, 0.1323], ["Ge", 0.375, 0.375, 0.1323], ["Ge", 0.125, 0.625, 0.1323], ["Ge", 0.375, 0.875, 0.1323], ["Ge", 0.625, 0.125, 0.1323], ["Ge", 0.875, 0.375, 0.1323], ["Ge", 0.625, 0.625, 0.1323], ["Ge", 0.875, 0.875, 0.1323], ["Ge", 0.9945, 0.0037, 0.0877], ["Ge", 0.249, 0.2552, 0.0848], ["Ge", 0.9964, 0.5049, 0.0862], ["Ge", 0.2484, 0.7538, 0.0858], ["Ge", 0.4935, 0.0003, 0.0875], ["Ge", 0.7499, 0.2519, 0.0871], ["Ge", 0.4965, 0.5008, 0.0854], ["Ge", 0.7457, 0.7568, 0.0878], ["Ge", 0.1244, 0.3895, 0.0397], ["Ge", 0.3733, 0.1228, 0.0412], ["Ge", 0.1114, 0.8771, 0.0432], ["Ge", 0.3723, 0.6308, 0.0397], ["Ge", 0.625, 0.3726, 0.0423], ["Ge", 0.8741, 0.1301, 0.0422], ["Ge", 0.6136, 0.8741, 0.0434], ["Ge", 0.8732, 0.64, 0.0435], ["Ge", 0.0168, 0.2424, 0.9971], ["Ge", 0.2182, 0.0186, 0.0013], ["Ge", 0.9963, 0.7556, 0.9917], ["Ge", 0.2143, 0.5484, 0.9947], ["Ge", 0.4937, 0.2528, 0.9967], ["Ge", 0.7259, 0.0154, 0.0031], ["Ge", 0.5261, 0.7236, 0.9932], ["Ge", 0.7404, 0.5201, 0.0032], ["O", 0.8539, 0.9937, 0.774], ["O", 0.3155, 0.8936, 0.7876], ["O", 0.4747, 0.3713, 0.8188], ["O", 0.5149, 0.504, 0.9008], ["Ti", 0.5273, 0.0727, 0.6025], ["O", 0.4634, 0.6501, 0.6182], ["O", 0.9101, 0.0058, 0.8683], ["Ti", 0.1757, 0.5669, 0.5119], ["O", 0.1227, 0.3608, 0.8076], ["O", 0.2539, 0.4328, 0.5057], ["O", 0.6193, 0.7525, 0.6556], ["O", 0.1143, 0.0952, 0.8962], ["Ti", 0.9803, 0.7896, 0.6705], ["O", 0.1638, 0.8483, 0.8687], ["O", 0.6476, 0.0773, 0.5646], ["Ti", 0.7931, 0.8208, 0.7608], ["Ti", 0.2554, 0.4078, 0.7035], ["Zr", 0.5772, 0.5708, 0.6653], ["O", 0.6332, 0.6146, 0.9804], ["O", 0.5717, 0.2054, 0.7532], ["O", 0.1859, 0.5102, 0.6563], ["Ti", 0.0428, 0.3491, 0.7614], ["Zr", 0.0423, 0.7081, 0.8871], ["O", 0.0304, 0.5478, 0.487], ["O", 0.9725, 0.1039, 0.6913], ["O", 0.4061, 0.4798, 0.6672], ["Zr", 0.8028, 0.9003, 0.9072], ["O", 0.4294, 0.3903, 0.4508], ["Zr", 0.0357, 0.6326, 0.7697], ["Zr", 0.8505, 0.1396, 0.7315], ["O", 0.6455, 0.8373, 0.7341], ["Ti", 0.7356, 0.686, 0.8435], ["O", 0.9384, 0.4193, 0.6562], ["Zr", 0.3852, 0.4034, 0.9283], ["O", 0.1312, 0.8224, 0.6883], ["O", 0.4392, 0.7061, 0.7797], ["O", 0.6342, 0.1212, 0.9782], ["O", 0.1195, 0.1298, 0.9842], ["O", 0.2946, 0.333, 0.8826], ["O", 0.1177, 0.4898, 0.7286], ["O", 0.9306, 0.475, 0.7686], ["Ti", 0.0723, 0.096, 0.5476], ["Zr", 0.4468, 0.3284, 0.6335], ["O", 0.148, 0.2759, 0.7215], ["Ti", 0.2497, 0.8411, 0.7246], ["Zr", 0.4814, 0.5274, 0.7793], ["Ti", 0.5142, 0.2036, 0.8041], ["O", 0.0751, 0.1413, 0.6221], ["O", 0.7794, 0.9484, 0.6319], ["O", 0.8793, 0.3755, 0.4581], ["O", 0.8359, 0.4784, 0.9636], ["Ti", 0.5021, 0.9698, 0.8668], ["O", 0.9976, 0.6648, 0.6357], ["Ti", 0.2648, 0.0479, 0.7802], ["Zr", 0.2895, 0.3639, 0.8237], ["O", 0.7816, 0.3198, 0.7156], ["Ti", 0.7062, 0.0668, 0.5103], ["O", 0.7214, 0.3462, 0.9059], ["O", 0.2717, 0.7733, 0.616], ["O", 0.8978, 0.7759, 0.8588], ["O", 0.1249, 0.0393, 0.8055], ["O", 0.5071, 0.2567, 0.9394], ["O", 0.0125, 0.5458, 0.8995], ["O", 0.5829, 0.6105, 0.8373], ["O", 0.3307, 0.2073, 0.4893], ["Zr", 0.4446, 0.8247, 0.6366], ["Zr", 0.5226, 0.8663, 0.7788], ["O", 0.4745, 0.8228, 0.8494], ["O", 0.3793, 0.363, 0.9902], ["O", 0.7964, 0.66, 0.777], ["O", 0.1571, 0.9668, 0.5642], ["O", 0.0585, 0.0762, 0.4899], ["Zr", 0.3066, 0.295, 0.5426], ["O", 0.1992, 0.7146, 0.7583], ["Zr", 0.1626, 0.141, 0.6747], ["O", 0.2476, 0.946, 0.9536], ["O", 0.374, 0.8, 0.6955], ["O", 0.9804, 0.2818, 0.9449], ["Zr", 0.7621, 0.5002, 0.7455], ["O", 0.5489, 0.9693, 0.6581], ["Ti", 0.4924, 0.6777, 0.89], ["O", 0.5249, 0.0315, 0.8152], ["O", 0.343, 0.6679, 0.8785], ["O", 0.3847, 0.8769, 0.4575], ["Zr", 0.2834, 0.7187, 0.8201], ["Zr", 0.6614, 0.1791, 0.9153], ["Ti", 0.9622, 0.1582, 0.9002], ["O", 0.9617, 0.801, 0.9386], ["O", 0.4627, 0.9995, 0.7378], ["O", 0.8019, 0.2229, 0.6371], ["O", 0.6595, 0.4434, 0.7909], ["O", 0.6395, 0.0003, 0.8954], ["O", 0.184, 0.5923, 0.5664], ["Zr", 0.6345, 0.4261, 0.8568], ["Zr", 0.2969, 0.5801, 0.6133], ["O", 0.0102, 0.9093, 0.6304], ["Zr", 0.9793, 0.946, 0.8153], ["O", 0.8441, 0.8387, 0.7014], ["O", 0.7519, 0.5336, 0.6826], ["O", 0.2446, 0.6904, 0.4841], ["O", 0.6886, 0.7584, 0.8904], ["Ti", 0.0289, 0.5413, 0.6714], ["O", 0.3566, 0.4205, 0.7457], ["O", 0.9438, 0.2284, 0.7715], ["O", 0.9307, 0.2787, 0.8689], ["O", 0.3186, 0.5396, 0.8128], ["O", 0.5236, 0.1808, 0.6575], ["O", 0.5987, 0.5963, 0.4593], ["O", 0.7235, 0.2107, 0.4865], ["O", 0.2588, 0.0063, 0.6465], ["O", 0.292, 0.2754, 0.6648], ["O", 0.6178, 0.4085, 0.6378], ["O", 0.5745, 0.5612, 0.7277], ["Ti", 0.1734, 0.9061, 0.6158], ["O", 0.8234, 0.1092, 0.9271], ["O", 0.7862, 0.5314, 0.8625], ["O", 0.2168, 0.0219, 0.7274], ["O", 0.7734, 0.9068, 0.9674], ["O", 0.9709, 0.8035, 0.7777], ["O", 0.3628, 0.0319, 0.8813], ["O", 0.1098, 0.6547, 0.829], ["O", 0.4835, 0.7521, 0.9412], ["Ti", 0.5528, 0.0949, 0.7065], ["O", 0.9741, 0.6542, 0.7108], ["Zr", 0.8925, 0.4229, 0.9086], ["O", 0.3432, 0.1898, 0.7982], ["O", 0.3597, 0.424, 0.5869], ["Ti", 0.6977, 0.8885, 0.6733], ["Ti", 0.7823, 0.3651, 0.6607], ["O", 0.432, 0.2028, 0.5834], ["O", 0.8289, 0.9806, 0.4833], ["O", 0.6925, 0.8325, 0.8093], ["O", 0.918, 0.089, 0.5626], ["O", 0.1526, 0.2343, 0.5522], ["O", 0.4506, 0.943, 0.5886], ["O", 0.1127, 0.6592, 0.9762], ["Ti", 0.2182, 0.9798, 0.8994], ["O", 0.6095, 0.2283, 0.8524], ["Zr", 0.9036, 0.0797, 0.6247], ["O", 0.7059, 0.0507, 0.7068], ["O", 0.5775, 0.0141, 0.4831], ["O", 0.2651, 0.5187, 0.945]]}, "structure_after_r2scan": {"lattice_angstrom": [[11.361, 0.0, 0.0], [0.0, 11.361, 0.0], [0.0, 0.0, 32.202]], "sites_fractional": [["Ge", 0.9609, 0.0055, 0.4553], ["Ge", 0.306, 0.3126, 0.457], ["Ge", 0.9691, 0.4854, 0.4416], ["Ge", 0.2748, 0.7635, 0.4405], ["Ge", 0.4871, 0.9667, 0.4406], ["Ge", 0.7667, 0.272, 0.4411], ["Ge", 0.5083, 0.5115, 0.4296], ["Ge", 0.7099, 0.7107, 0.4634], ["Ge", 0.1333, 0.3776, 0.4017], ["Ge", 0.3749, 0.1268, 0.4009], ["Ge", 0.107, 0.8757, 0.4076], ["Ge", 0.3755, 0.6351, 0.391], ["Ge", 0.6305, 0.374, 0.3935], ["Ge", 0.8767, 0.1288, 0.3991], ["Ge", 0.6402, 0.8541, 0.399], ["Ge", 0.8554, 0.6367, 0.3998], ["Ge", 0.0069, 0.2513, 0.3554], ["Ge", 0.2419, 0.9996, 0.3582], ["Ge", 0.9979, 0.7487, 0.3563], ["Ge", 0.2486, 0.5004, 0.353], ["Ge", 0.4986, 0.2456, 0.3536], ["Ge", 0.7491, 0.9988, 0.3553], ["Ge", 0.5065, 0.7564, 0.3509], ["Ge", 0.7546, 0.5022, 0.3522], ["Ge", 0.125, 0.125, 0.3087], ["Ge", 0.375, 0.375, 0.3087], ["Ge", 0.125, 0.625, 0.3087], ["Ge", 0.375, 0.875, 0.3087], ["Ge", 0.625, 0.125, 0.3087], ["Ge", 0.875, 0.375, 0.3087], ["Ge", 0.625, 0.625, 0.3087], ["Ge", 0.875, 0.875, 0.3087], ["Ge", 0.0, 0.0, 0.2646], ["Ge", 0.25, 0.25, 0.2646], ["Ge", 0.0, 0.5, 0.2646], ["Ge", 0.25, 0.75, 0.2646], ["Ge", 0.5, 0.0, 0.2646], ["Ge", 0.75, 0.25, 0.2646], ["Ge", 0.5, 0.5, 0.2646], ["Ge", 0.75, 0.75, 0.2646], ["Ge", 0.125, 0.375, 0.2205], ["Ge", 0.375, 0.125, 0.2205], ["Ge", 0.125, 0.875, 0.2205], ["Ge", 0.375, 0.625, 0.2205], ["Ge", 0.625, 0.375, 0.2205], ["Ge", 0.875, 0.125, 0.2205], ["Ge", 0.625, 0.875, 0.2205], ["Ge", 0.875, 0.625, 0.2205], ["Ge", 0.0, 0.25, 0.1764], ["Ge", 0.25, 0.0, 0.1764], ["Ge", 0.0, 0.75, 0.1764], ["Ge", 0.25, 0.5, 0.1764], ["Ge", 0.5, 0.25, 0.1764], ["Ge", 0.75, 0.0, 0.1764], ["Ge", 0.5, 0.75, 0.1764], ["Ge", 0.75, 0.5, 0.1764], ["Ge", 0.125, 0.125, 0.1323], ["Ge", 0.375, 0.375, 0.1323], ["Ge", 0.125, 0.625, 0.1323], ["Ge", 0.375, 0.875, 0.1323], ["Ge", 0.625, 0.125, 0.1323], ["Ge", 0.875, 0.375, 0.1323], ["Ge", 0.625, 0.625, 0.1323], ["Ge", 0.875, 0.875, 0.1323], ["Ge", 0.9978, 0.0, 0.0893], ["Ge", 0.2506, 0.2537, 0.0854], ["Ge", 0.9992, 0.502, 0.0869], ["Ge", 0.2523, 0.7489, 0.0871], ["Ge", 0.4966, 0.9969, 0.0885], ["Ge", 0.7522, 0.2478, 0.0878], ["Ge", 0.4983, 0.4971, 0.0858], ["Ge", 0.7485, 0.7529, 0.0886], ["Ge", 0.1247, 0.3845, 0.0396], ["Ge", 0.3771, 0.1193, 0.0429], ["Ge", 0.1165, 0.8715, 0.0458], ["Ge", 0.3728, 0.625, 0.04], ["Ge", 0.6276, 0.3673, 0.0427], ["Ge", 0.8753, 0.1204, 0.0437], ["Ge", 0.6139, 0.8665, 0.0448], ["Ge", 0.8758, 0.6346, 0.0442], ["Ge", 0.0202, 0.2284, 0.0009], ["Ge", 0.2245, 0.0109, 0.0052], ["Ge", 0.0055, 0.7485, 0.9954], ["Ge", 0.2176, 0.5399, 0.9951], ["Ge", 0.4952, 0.2478, 0.9989], ["Ge", 0.7335, 0.9987, 0.0056], ["Ge", 0.5274, 0.7161, 0.995], ["Ge", 0.7438, 0.5132, 0.0049], ["O", 0.8371, 0.9739, 0.7705], ["O", 0.3197, 0.861, 0.7931], ["O", 0.4824, 0.3453, 0.8226], ["O", 0.5292, 0.4808, 0.9062], ["Ti", 0.5358, 0.0412, 0.6053], ["O", 0.4521, 0.6226, 0.6251], ["O", 0.9138, 0.9775, 0.8663], ["Ti", 0.1764, 0.5444, 0.5095], ["O", 0.127, 0.3144, 0.8101], ["O", 0.2371, 0.3931, 0.5028], ["O", 0.6152, 0.7207, 0.6604], ["O", 0.116, 0.0603, 0.9004], ["Ti", 0.9849, 0.7507, 0.6757], ["O", 0.1868, 0.806, 0.8788], ["O", 0.6521, 0.057, 0.5667], ["Ti", 0.7961, 0.806, 0.7651], ["Ti", 0.2627, 0.3669, 0.7078], ["Zr", 0.5771, 0.5409, 0.67], ["O", 0.6353, 0.608, 0.9832], ["O", 0.5845, 0.1731, 0.756], ["O", 0.1953, 0.4699, 0.6588], ["Ti", 0.0469, 0.3114, 0.7645], ["Zr", 0.0515, 0.6812, 0.8968], ["O", 0.0274, 0.5408, 0.4886], ["O", 0.987, 0.0608, 0.6944], ["O", 0.4171, 0.4404, 0.6731], ["Zr", 0.8102, 0.8779, 0.9108], ["O", 0.4293, 0.4083, 0.4598], ["Zr", 0.0193, 0.62, 0.7801], ["Zr", 0.8483, 0.1213, 0.7251], ["O", 0.6474, 0.812, 0.7388], ["Ti", 0.7482, 0.663, 0.8504], ["O", 0.943, 0.387, 0.6611], ["Zr", 0.3874, 0.3899, 0.9294], ["O", 0.1241, 0.8029, 0.6965], ["O", 0.4407, 0.677, 0.7846], ["O", 0.6443, 0.1078, 0.9814], ["O", 0.1247, 0.119, 0.9873], ["O", 0.2997, 0.3121, 0.8843], ["O", 0.1244, 0.4427, 0.7302], ["O", 0.9401, 0.4447, 0.7739], ["Ti", 0.0779, 0.0651, 0.5502], ["Zr", 0.4537, 0.2966, 0.6376], ["O", 0.1564, 0.2336, 0.7255], ["Ti", 0.2479, 0.8091, 0.7316], ["Zr", 0.4867, 0.5018, 0.784], ["Ti", 0.5261, 0.1774, 0.8075], ["O", 0.0989, 0.069, 0.6258], ["O", 0.7771, 0.9188, 0.6356], ["O", 0.8702, 0.3768, 0.46], ["O", 0.8368, 0.467, 0.9649], ["Ti", 0.5069, 0.9432, 0.8712], ["O", 0.0144, 0.6252, 0.6416], ["Ti", 0.2822, 0.0189, 0.7849], ["Zr", 0.2949, 0.3341, 0.825], ["O", 0.7904, 0.3028, 0.7225], ["Ti", 0.7018, 0.0582, 0.51], ["O", 0.7281, 0.3188, 0.9099], ["O", 0.2607, 0.7456, 0.6195], ["O", 0.8952, 0.7319, 0.87], ["O", 0.1453, 0.0206, 0.811], ["O", 0.5095, 0.2396, 0.9421], ["O", 0.0222, 0.517, 0.9056], ["O", 0.5913, 0.5832, 0.8412], ["O", 0.3548, 0.202, 0.4926], ["Zr", 0.4299, 0.8003, 0.6425], ["Zr", 0.5239, 0.836, 0.7844], ["O", 0.4839, 0.7972, 0.8528], ["O", 0.3814, 0.3568, 0.9915], ["O", 0.823, 0.6369, 0.7812], ["O", 0.161, 0.9304, 0.5635], ["O", 0.0575, 0.0615, 0.4933], ["Zr", 0.3162, 0.2609, 0.5486], ["O", 0.1895, 0.6888, 0.7654], ["Zr", 0.179, 0.096, 0.6807], ["O", 0.2569, 0.931, 0.9592], ["O", 0.3692, 0.7617, 0.7017], ["O", 0.9787, 0.2584, 0.9483], ["Zr", 0.7717, 0.478, 0.7504], ["O", 0.5448, 0.9355, 0.6642], ["Ti", 0.506, 0.6536, 0.8932], ["O", 0.5301, 0.0041, 0.8194], ["O", 0.3589, 0.6313, 0.88], ["O", 0.3811, 0.8656, 0.4599], ["Zr", 0.2814, 0.6874, 0.8259], ["Zr", 0.6654, 0.1552, 0.9195], ["Ti", 0.9688, 0.1322, 0.904], ["O", 0.9694, 0.7964, 0.9428], ["O", 0.4632, 0.9714, 0.7437], ["O", 0.8195, 0.1793, 0.6562], ["O", 0.6694, 0.4199, 0.795], ["O", 0.643, 0.977, 0.8996], ["O", 0.1929, 0.5652, 0.5638], ["Zr", 0.6414, 0.4009, 0.8609], ["Zr", 0.2906, 0.5537, 0.6146], ["O", 0.0072, 0.864, 0.6321], ["Zr", 0.9759, 0.9676, 0.8096], ["O", 0.8441, 0.7983, 0.7043], ["O", 0.7563, 0.5047, 0.6866], ["O", 0.251, 0.6601, 0.4811], ["O", 0.6864, 0.7348, 0.8951], ["Ti", 0.0411, 0.5032, 0.6777], ["O", 0.3617, 0.3846, 0.7506], ["O", 0.9543, 0.1764, 0.7717], ["O", 0.9375, 0.2502, 0.8719], ["O", 0.3181, 0.5092, 0.815], ["O", 0.5351, 0.1499, 0.6598], ["O", 0.5972, 0.5995, 0.4627], ["O", 0.7175, 0.2044, 0.4882], ["O", 0.2804, 0.9588, 0.6519], ["O", 0.3031, 0.2338, 0.6691], ["O", 0.6261, 0.3762, 0.642], ["O", 0.5806, 0.5358, 0.7323], ["Ti", 0.1698, 0.8868, 0.6173], ["O", 0.8308, 0.0759, 0.9285], ["O", 0.7932, 0.5029, 0.8668], ["O", 0.2256, 0.9891, 0.7327], ["O", 0.7734, 0.8846, 0.9704], ["O", 0.9711, 0.8022, 0.7876], ["O", 0.3672, 0.0056, 0.8854], ["O", 0.108, 0.6265, 0.8359], ["O", 0.4831, 0.7379, 0.9428], ["Ti", 0.5542, 0.0626, 0.71], ["O", 0.9881, 0.6196, 0.7168], ["Zr", 0.8972, 0.3988, 0.9121], ["O", 0.3572, 0.1621, 0.8019], ["O", 0.3621, 0.3946, 0.5903], ["Ti", 0.6949, 0.8547, 0.6771], ["Ti", 0.787, 0.3398, 0.6664], ["O", 0.435, 0.1705, 0.5871], ["O", 0.8268, 0.9786, 0.4845], ["O", 0.7002, 0.8, 0.8134], ["O", 0.9282, 0.0677, 0.5702], ["O", 0.1633, 0.1986, 0.559], ["O", 0.4608, 0.9114, 0.5922], ["O", 0.1148, 0.6501, 0.9745], ["Ti", 0.2259, 0.949, 0.9045], ["O", 0.6181, 0.2025, 0.8555], ["Zr", 0.9148, 0.0343, 0.6306], ["O", 0.7058, 0.0173, 0.7085], ["O", 0.5718, 0.0032, 0.4851], ["O", 0.2673, 0.5063, 0.9456]]}, "definitions": "The barrier for holes is the channel's valence edge less the insulator's, and that for electrons is the insulator's conduction edge less the channel's. By our own rule, the glass's valence edge passes over one filled level for every 20 anions, which in oxides usually puts it 0.2 to 0.7 eV under the highest, and with nitrogen can put it further. Its conduction edge passes over up to as many empty levels that are spread over fewer than ten atoms.", "run_times": ["r²SCAN and HSE06 on the channel's crystal in our DFT code (8 atoms): 44 s on 16 vCPUs (Intel Xeon).", "melt, quench and vibrations of the glass with PET-MAD, 6 runs (102 atoms): 2,194 to 2,391 s each on 4 vCPUs (AMD EPYC).", "r²SCAN relaxation of the glass in our DFT code, 6 runs (102 atoms): 197 to 499 s each on 16 vCPUs (AMD EPYC, Intel Xeon).", "levels of the glass in our DFT code, once with HSE06 and twice with dielectric-dependent PBE0, 6 runs (102 atoms): 235 to 351 s each on 16 vCPUs (AMD EPYC, Intel Xeon).", "melt and quench of the insulator on the channel with PET-MAD, 10 runs (230 atoms): 621 to 3,960 s each on 16 vCPUs (AMD EPYC, Intel Xeon).", "r²SCAN relaxation of the stack in our DFT code, 10 runs (230 atoms): 264 to 500 s each on 16 vCPUs (AMD EPYC, Intel Xeon)."]}